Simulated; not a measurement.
{"series": "Permittivity and gap: rutile TiO₂ with 2 M for Ti and 2 Sb for Ti in 8 formula units, in the lowest arrangement found, stress-free", "what_changes": "M", "about": "These values are gathered from the members' own records, and the series may have further members that aren't given here. A pair of members is compared in the methods that have both. The methods disagree on it if two put it in opposite orders, each by more than any stated margin, and it's otherwise too close to tell if one is within that margin. Signs are counted likewise. A percentage is null where the mean size is within the margin. Agreement between methods doesn't show that they're right.", "quantities": [{"quantity": "1000 over the mean static permittivity"}, {"quantity": "the permittivity between fields of ±1 MV/cm along the most polarisable axis", "methods_and_checks": ["DFT in VASP at 0 K, in small ordered cells, from structures that the learned potential PET-MAD proposed. Each functional has its own relaxations. Of the checks against measurements that bear on such cells, r²SCAN+rVV10 passed none and missed 1, as the members' records say. A doped cell is one arrangement in one shape of cell, either of which can decide the sign of a change."], "agreement": {"margin": 5.8, "all methods": {"on_each_pair's_order": {"agree": 6, "disagree": 0}}}}, {"quantity": "the gap, in eV", "methods_and_checks": ["DFT in VASP at 0 K, in small ordered cells, from structures that the learned potential PET-MAD proposed. Each functional has its own relaxations, but for the hybrids and any G₀W₀, which are on the r²SCAN+rVV10 structures. Of the checks against measurements that bear on such cells, HSE06 passed 1 and missed none, as the members' records say. A doped cell is one arrangement in one shape of cell, either of which can decide the sign of a change."], "agreement": {"margin": 0.02, "all methods": {"on_each_pair's_order": {"agree": 5, "disagree": 0, "too_close_to_tell": 1}}}}]}